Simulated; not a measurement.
{"formula": "Ti2IrGa3", "space_group": "P6_3/mmc", "property": "relaxed structure and formation energy", "method": {"name": "r²SCAN", "program": "dft", "known_error": "On alloys and other crystals with few anions or none in our tests, it missed measured formation enthalpies by 0.05 eV per atom and volumes by 1.5% on average. Its competing phases and elements may have used any of our builds. Put on one zero, their energies agreed within 0.13 meV per atom in nine of ten, but about one magnetic run in fifty ended in another state."}, "notes": ["A learned potential took the relaxation's first steps, and DFT finished it. No distortion of lower symmetry was looked for, except any that an order of spins or orbitals brings, so the crystal may be unstable against one.", "The values with spin–orbit coupling rest on a further run, with no atom moved and the spins started along c. All the others leave it out.", "The hull is built from a list of measured and predicted phases of these elements, in the same method. Most of those were relaxed by a learned potential and then loosely by DFT, which in a few left the potential's cell as it was.", "In our tests the cohesive energies of 22 transition metals missed by 0.4 eV per atom on average, and a compound carries its elements' errors in proportion.", "The states at the Fermi level are averaged over about 0.1 eV.", "A label such as Ga1 counts that element's sites, in the structure's order.", "The formation energy is relative to ω-Ti (lower in r²SCAN than its usual form), fcc Ir and α-Ga.", "Our list of phases has no other structure of this formula, so none was compared."], "caution": "Some of these results are doubtful; see the notes after them.", "values": {"formation_energy_eV_per_atom": -0.655, "energy_above_hull_meV_per_atom": 19, "cohesive_energy_eV_per_atom": 4.82, "band_gap_eV": 0.0, "states_at_fermi_level_per_eV_per_atom": 0.45, "unenhanced_sommerfeld_coefficient_mJ_per_K2_per_mol_of_atoms": 1.07, "density_g_per_cm3": 8.91, "volume_Å3_per_atom": 15.45, "magnetic_order": "antiferromagnetic", "kind_of_order_is_decided_in_this_method": true, "net_moment_μB_per_formula_unit": 0.0, "formation_energy_with_spin_orbit_eV_per_atom": -0.652, "band_gap_with_spin_orbit_eV": 0.0, "states_at_fermi_level_with_spin_orbit_per_eV_per_atom": 0.45, "dimensions_of_bonding": 3, "is_polar": false, "nearest_neighbours_Å": {"Ir–Ga": 2.49, "Ga–Ga": 2.56, "Ti–Ti": 2.71}, "neighbours": {"Ti": "2 Ti at 2.71 and 3.04 Å, 9 Ga (3 at 2.78, 3 at 2.84 and 3 at 3.08 Å) and 3 Ir at 2.84 Å", "Ir": "5 Ga (3 at 2.49 and 2 at 2.58 Å) and 6 Ti at 2.84 Å", "Ga1": "3 Ir at 2.49 Å, 6 Ti at 2.84 Å and 2 Ga at 3.17 Å", "Ga2": "4 Ga (3 at 2.56 and 1 at 3.17 Å), 1 Ir at 2.58 Å and 6 Ti (3 at 2.78 and 3 at 3.08 Å)"}, "lowest_mixture_of_other_formulas": [{"formula": "TiGa2", "space_group": "I4_1/amd", "share_of_atoms": 0.5, "formation_energy_eV_per_atom": -0.483, "structure_is_from": "the Materials Project"}, {"formula": "TiIrGa", "space_group": "P-62m", "share_of_atoms": 0.5, "formation_energy_eV_per_atom": -0.865, "structure_is_from": "Alexandria"}], "energy_above_that_mixture_meV_per_atom": 19}, "structure": {"cell": {"a": 4.313, "c": 11.505}, "sites": [["Ti", "4e", 0, 0, 0.1321], ["Ir", "2c", "1/3", "2/3", 0.25], ["Ga", "2d", "1/3", "2/3", 0.75], ["Ga", "4f", "1/3", "2/3", 0.0255]], "relaxed_in": "r²SCAN", "before_relaxation": {"source": "a calculated one from the Alexandria database", "space_group": "P6_3/mmc", "cell": {"a": 4.347, "c": 11.522}, "sites": [["Ti", "4e", 0, 0, 0.1307], ["Ir", "2c", "1/3", "2/3", 0.25], ["Ga", "2d", "1/3", "2/3", 0.75], ["Ga", "4f", "1/3", "2/3", 0.0241]]}}, "notes_on_the_results": {"notes": ["The relaxed crystal is itself among the listed phases, one from Alexandria.", "Only some starts reach its moments, and DFT often gives such a metal moments that the real one lacks, so this one's may not be real."]}, "run_times": {"relaxation_and_ground_state": ["The learned potential PET-MAD, first guess at the structure, which DFT may not use (12 atoms): 13 s on 4 vCPUs (AMD EPYC).", "r²SCAN single point, 2 runs (12 atoms): 21 s (720 k-points) and 24 s (54 k-points, spin-polarised) on 4 vCPUs (Intel Xeon).", "r²SCAN relaxation, 2 runs (12 atoms, 324 k-points, spin-polarised): 34 s (4 steps) and 55 s (6 steps) on 4 vCPUs.", "r²SCAN single point, 8 runs (12 atoms): from 11 s (324 k-points, light settings) to 29 s (324 k-points, spin-polarised, light settings) on 4 vCPUs (AMD EPYC), summing to 2.5 min.", "r²SCAN single point, 8 runs (spin-polarised): from 8 s (12 atoms, 324 k-points, light settings) to 47 s (24 atoms, 240 k-points) on 16 vCPUs (AMD EPYC), summing to 3.6 min.", "r²SCAN relaxation, 7 runs (spin-polarised): from 12 s (12 atoms, 324 k-points, 2 steps) to 37 s (24 atoms, 120 k-points, 6 steps) on 16 vCPUs (AMD EPYC), summing to 2.7 min.", "r²SCAN single point with band energies (24 atoms, 240 k-points, bands at 126 k-points, spin-polarised): 81 s on 16 vCPUs (AMD EPYC).", "r²SCAN single point with density of states (24 atoms, 72 k-points, 576-point k-mesh for the density of states, spin-polarised): 46 s on 16 vCPUs (AMD EPYC).", "r²SCAN+SOC single point with density of states (24 atoms, 72 k-points, 576-point k-mesh for the density of states): 3.8 min on 16 vCPUs (AMD EPYC).", "Together these used 3.6 vCPU-hours."]}}